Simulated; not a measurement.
{"formula": "MnWO3F2", "space_group": "Cmcm", "property": "magnetic ordering temperature, exchange couplings and magnons", "method": {"name": "r²SCAN+U (U = 1.7 eV on Mn and 3 eV on W) fit to collinear orders' energies, with a classical Monte Carlo", "program": "The DFT code and UppASD 6.0.2", "known_error": "On oxides and fluorides with a U it was mostly too low, and came within a quarter of the measured ordering temperature for 7 of 9 in our first test but only 1 of 11 in a second, where it gave 0.1 to 2 times the measured one, and it was far too high for a ferromagnetic iodide."}, "notes": ["These values belong to the calculated collinear order, which may well not be the real one, and another order would have others.", "The couplings are from the energies of collinear orders, with the relaxed crystal held. 14 runs were made, in cells of up to 28 atoms. The k-meshes have 24 to 60 points.", "The model leaves out anisotropy, which can hold a collinear order against a small gain.", "The Curie–Weiss temperature is much rougher than an ordering temperature, and can have the wrong sign where couplings compete.", "A coupling's neighbours are the number of such pairs that an atom of its first site has, on average.", "With the same couplings, quantum spins S would have mean-field and Curie–Weiss temperatures (S + 1)/S times as large as these classical ones.", "With a U the couplings and magnons may still be too strong. Classical spins order too low, which can hide that in the temperature.", "The values leave out spin–orbit coupling.", "The remaining notes are on the crystal's structure and ground state.", "In our tests on oxides of divalent Mn or Ni, the gap in r²SCAN with a U was mostly too narrow, by up to 1.8 eV.", "r²SCAN+U can choose the wrong magnetic order, or give one to a crystal that really has none."], "caution": "Some of these results are doubtful; see the notes after them.", "values": {"neel_temperature_K": 8.2, "mean_field_temperature_K": 18, "curie_weiss_temperature_K": -20, "model_keeps_the_order": false, "magnon_bandwidth_meV": null, "mean_spins_with_what_they_induce_μB": {"Mn": 5.0}, "chief_couplings": [{"pair": "Mn–Mn", "distance_Å": 3.67, "neighbours": 2, "spins": "opposed", "J_meV": -1.3}, {"pair": "Mn–Mn", "distance_Å": 4.89, "neighbours": 2, "spins": "opposed", "J_meV": -0.98}, {"pair": "Mn–Mn", "distance_Å": 5.5, "neighbours": 4, "spins": "half opposed", "J_meV": 0.01}, {"pair": "Mn–Mn", "distance_Å": 7.36, "neighbours": 8, "spins": "half opposed", "J_meV": -0.08}]}, "structure": {"cell": {"a": 3.668, "b": 10.369, "c": 9.787}, "sites": [["Mn", "4a", 0, 0, 0], ["W", "4c", 0, 0.2737, 0.25], ["O", "4c", 0, 0.8194, 0.25], ["O", "8f", 0, 0.1667, 0.112], ["F", "8f", 0, 0.4331, 0.111]], "relaxed_in": "r²SCAN+U (U = 1.7 eV on Mn and 3 eV on W)", "starting_structure": "a calculated one from the Open Quantum Materials Database"}, "ground_state": {"method": "r²SCAN+U", "program": "dft", "energy_above_hull_meV_per_atom": 0, "magnetic_order": "antiferromagnetic"}, "notes_on_the_results": {"notes": ["They are fitted to E = −Σ J e·e over pairs of unit vectors, so a positive J favours parallel spins. There are 5 couplings, out to 7.4 Å, which take in those of longer bonds. Of the couplings, 1 is too small to tell from none, and taken as none. The fit has no separate term for one bond within that reach, at 7.34 Å, so its coupling is either missing or taken in by others. The model lacks a coupling between spins two steps apart along a row of neighbours, at 7.3 Å, which no order in a merely doubled cell can show. The fit misses the energies by 0.00 meV per spin, where those energies span 4.9 meV per spin.", "All of one atom's couplings add up to: Mn +4.55 meV. In such a sum each counts as positive where it favours this order. In the model, parallel spins lie 4.9 meV per spin above this order, with the structure held.", "Cooled in UppASD, the model ends in a spiral or canted state, 0.01 meV per spin below this order. That gain is 0.5% of the cooled state's energy. In that state the Mn–Mn pairs at 7.36 Å that are parallel in this order have a mean cosine of −0.14, and the Mn–Mn pairs at 7.36 Å that are opposed in this order have a mean cosine of 0.00.", "In a classical Monte Carlo (UppASD) the cooled state orders at 8.2 K, against 18 K in mean field. That state isn't the collinear order that was calculated, but is nearly level with it and has no net moment either, so its temperatures are taken for the crystal's.", "The remaining notes are on the crystal's structure and ground state.", "The crystal's relaxation began in space group P2_1/m with 14 atoms in the primitive cell, and ended within 0.03 Å of the higher symmetry of space group Cmcm."]}, "run_times": {"this_property": ["r²SCAN+U single point, 13 runs (spin-polarised): from 6 s (14 atoms, 60 k-points) to 35 s (28 atoms, 30 k-points) on 16 vCPUs (Intel Xeon), summing to 3.6 min.", "r²SCAN+U single point (14 atoms, 60 k-points, spin-polarised): 11 s on 4 vCPUs (AMD EPYC).", "UppASD, classical Heisenberg Monte Carlo temperature scan with the model's ground state and spin waves (4 spins and 32 couplings per cell, supercells of some thousands of spins): 80 s on 16 vCPUs (AMD EPYC).", "Together these used 79 vCPU-minutes."]}}